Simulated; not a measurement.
{"material": "amorphous SiO₂/largely crystalline HfO₂ with an oxide layer of Sc, at 10.9×10¹⁴ cations/cm²", "family": "thinner and thicker dipole layers between amorphous silica and largely crystalline hafnia", "design": {"dopant": "Sc", "codopant": null, "share": 50, "cations": 12}, "added_cations_1e14_per_cm2": {"Sc": 10.88}, "method": "Learned potentials made this structure. NEP89 quenched the two films, and PET-MAD relaxed them, and then, with every mass set to 25 u, melted the middle of the stack at 5000 K, held it at 3200 K for 4.5 ps, cooled it to 1400 K in 9 ps and then to 100 K, and relaxed it. r²SCAN at 500 eV (PAW, Γ point, dipole correction) then relaxed it for up to 12 steps, towards 0.12 eV/Å. Atoms tagged 0 stayed where the potentials put them, and those tagged 2 moved as one body. The undoped stacks' and crystalline oxides' values were calculated beforehand in the DFT code, with the same PAW files. A threshold shift is the vacuum step of a blank, which is the same stack with a layer of HfO₂, less this stack's. The blank's layer has as many cations as this one. What HSE06 adds to the blank is taken from a blank with eight. No cell was tested for whether bonds still join the silica to the hafnia.", "check_against_measurements": "At this dose the method failed its check. With La, Al and Y, mean shifts from the blank were 0.37 V off, where predicting no shift gives 0.29, though the three came out in the measured order. From the stack with no layer, which wasn't the check's zero, they were 0.20 V off. The measured values were interpolated or scaled from other doses, and the other elements and quantities are unchecked at this one. Measured with Sc alone, in other stacks: −0.05 V for a whole film of its oxide, with fixed charge taken out (Adachi et al., ECS Transactions 11(4), 157, 2007).", "limits": "There is no silicon channel, gate metal or fixed charge, and the layer was put at the interface by hand. The potentials have no explicit long-range electrostatics. PET-MAD's energies favour large dipoles more than r²SCAN's do, so it probably exaggerates differences between layers. The slab's free faces can set its gap. The melt's height is fixed by an assumed volume for each oxide, which the added thickness mostly repeats.", "note": "This is one small glass. Its step scatters from glass to glass by 0.6 to 1.2 V, depending on the layer, so only the mean of many is a prediction. A state's shares are as the DFT code divides it among the atoms, and another division would give other shares.", "zero_of_the_shifts": "The blank only adds HfO₂ to HfO₂, which should shift nothing, yet its vacuum step lies 0.41 ± 0.05 V from that of the stack with no layer, for an unknown cause. So the zero of these shifts is unsure by about that much, and those from the blank were mostly more negative than the measured ones. This layer's mean shift is negative from the blank and positive from the stack with no layer, so the calculation doesn't show which way it moves a threshold.", "threshold_shift_of_all_cells_V": {"mean": -0.152, "standard_error": 0.078, "cells": 127, "mean_from_the_stack_with_no_layer": 0.263}, "r2SCAN": {"vacuum_step_hafnia_less_silica_eV": -2.539, "slab_gap_eV": 3.817, "highest_filled_state_shares": {"O": 0.95, "Si": 0.03, "Hf": 0.0, "Sc": 0.02}, "lowest_empty_state_shares": {"O": 0.39, "Si": 0.0, "Hf": 0.61, "Sc": 0.0}, "threshold_shift_V": 1.528, "largest_force_left_eV_per_angstrom": 0.048, "dopants": {"Sc": {"effective_coordination_number": 5.19, "oxygen_bond_angstrom": 2.091, "share_of_its_oxygens_on_Si": 0.57, "share_of_its_oxygens_on_Hf": 0.52}}, "Si_O_Si_bridges": 36, "oxygens_on_one_Si": 24, "O_O_bonds": 0}, "structure_from_the_learned_potentials": {"cell_angstrom": [10.5, 10.5, 30.0], "elements": "O O Si O O O O O O Si Si O Si Si Si O O O Si O O O Si O O O Si Si O O Si O O O Si O Si O O Si O O O O O Si O Si O Si Si O O Si Si Si O O O O O Si O O O O Si Si O O O O Hf O O Hf Hf O O Hf O O O Hf O O O O O O O O O Hf O O O Hf Hf O O Hf O Hf O O Hf O Hf O Hf O O O Hf O Hf Hf O O O O O Hf Hf O Hf Hf Hf Hf O O O O O O Hf O O O O Hf O O O Sc O O O O Sc Sc O Sc O O Sc Sc O Sc Sc Sc O O Sc Sc O O O O O O O Sc", "tags": "011110111000001011111011111000010110111000100010011000110110111011010101211221211111222112112222112221111222212121111222221121121111112211222222111111111111111111111111111111", "positions_angstrom": [[4.499, 5.243, 8.148], [2.2, 2.639, 9.563], [6.654, 4.863, 11.727], [9.525, 4.846, 13.674], [3.8, 7.963, 12.114], [5.368, 9.921, 7.978], [9.966, 5.539, 10.778], [7.937, 0.467, 11.52], [9.12, 7.948, 10.361], [0.792, 3.009, 8.799], [7.914, 2.068, 6.525], [8.447, 5.785, 8.658], [2.76, 0.124, 5.784], [0.438, 2.083, 6.014], [8.716, 6.37, 10.169], [2.792, 8.955, 5.371], [0.073, 8.115, 16.979], [10.346, 7.302, 12.776], [5.404, 10.079, 14.239], [8.623, 7.402, 14.791], [1.233, 7.802, 10.764], [0.823, 3.657, 5.63], [4.483, 8.449, 10.742], [5.956, 1.039, 10.019], [7.433, 4.808, 18.767], [5.478, 4.628, 10.598], [9.195, 0.351, 12.524], [3.788, 9.513, 8.172], [1.086, 4.467, 8.08], [6.609, 2.054, 5.52], [2.963, 7.455, 6.202], [4.801, 7.095, 9.904], [4.731, 3.863, 5.894], [5.652, 0.401, 12.84], [4.497, 5.544, 9.714], [4.02, 1.155, 5.366], [3.087, 3.758, 13.311], [2.794, 9.133, 16.949], [5.939, 9.14, 11.014], [8.201, 5.135, 7.201], [9.337, 1.757, 5.771], [6.716, 5.608, 6.632], [1.197, 3.992, 11.615], [8.079, 3.522, 7.229], [2.84, 0.066, 7.403], [6.01, 0.874, 8.394], [5.993, 5.222, 13.209], [5.057, 2.26, 6.052], [9.622, 5.495, 6.431], [2.526, 3.58, 10.796], [6.361, 0.168, 11.356], [3.342, 8.028, 7.679], [1.396, 0.926, 5.324], [5.08, 5.308, 6.619], [2.637, 10.243, 15.761], [9.722, 6.439, 14.077], [7.493, 1.018, 7.715], [10.303, 9.89, 11.783], [7.651, 3.629, 11.758], [1.676, 6.366, 6.218], [2.992, 5.111, 10.279], [7.705, 5.622, 17.277], [9.999, 2.872, 9.7], [4.261, 6.503, 5.821], [3.61, 9.45, 9.794], [0.536, 6.295, 15.065], [0.707, 5.04, 6.568], [10.355, 8.328, 11.369], [0.707, 1.94, 7.596], [4.039, 4.163, 16.822], [5.08, 1.998, 7.665], [8.963, 4.887, 16.629], [9.096, 4.714, 23.137], [5.615, 4.876, 21.087], [5.866, 7.41, 20.465], [3.844, 2.128, 24.242], [7.344, 2.128, 24.244], [2.112, 5.414, 20.928], [5.593, 6.077, 24.618], [5.218, 3.416, 18.484], [2.106, 0.077, 20.803], [6.348, 5.487, 16.35], [10.489, 5.113, 18.912], [9.905, 2.992, 14.601], [0.34, 8.851, 22.861], [9.097, 3.272, 24.666], [3.844, 8.85, 22.858], [5.447, 7.95, 17.341], [7.313, 9.726, 19.09], [3.848, 6.128, 22.659], [4.029, 10.317, 18.941], [9.8, 1.882, 12.863], [7.338, 8.849, 22.86], [9.089, 9.963, 23.144], [7.342, 6.13, 22.659], [9.09, 0.828, 24.617], [3.54, 7.837, 19.56], [9.236, 3.502, 19.301], [5.592, 9.966, 23.147], [7.349, 3.6, 22.851], [2.093, 3.27, 24.66], [0.235, 6.279, 20.502], [5.569, 10.208, 21.04], [4.229, 6.225, 17.024], [6.01, 2.022, 19.866], [0.345, 6.131, 22.657], [5.597, 4.716, 23.136], [5.593, 0.832, 24.623], [0.341, 7.373, 24.247], [8.832, 7.279, 20.069], [3.843, 7.374, 24.247], [1.412, 9.541, 14.921], [9.088, 8.518, 24.671], [9.063, 4.866, 21.027], [7.381, 0.668, 20.526], [3.677, 6.896, 15.214], [7.309, 6.042, 20.562], [0.343, 2.127, 24.241], [2.092, 6.074, 24.613], [3.847, 3.598, 22.849], [2.092, 0.828, 24.614], [0.34, 0.88, 22.658], [9.158, 10.09, 21.01], [9.332, 8.626, 18.485], [7.339, 7.374, 24.248], [9.926, 1.185, 15.673], [0.173, 0.877, 20.53], [2.092, 9.962, 23.142], [5.435, 8.861, 19.128], [3.984, 6.154, 20.548], [5.718, 8.462, 14.205], [0.526, 2.466, 19.336], [8.881, 2.098, 20.682], [0.738, 3.451, 16.445], [3.85, 0.88, 22.66], [2.092, 8.517, 24.67], [4.026, 1.084, 20.436], [8.762, 10.085, 13.857], [7.34, 0.88, 22.661], [0.345, 3.6, 22.847], [5.59, 8.521, 24.676], [2.096, 4.714, 23.136], [9.093, 6.076, 24.616], [5.595, 3.274, 24.662], [3.5, 2.975, 11.927], [9.878, 9.513, 15.338], [8.804, 2.141, 17.903], [8.47, 9.677, 16.774], [7.964, 7.191, 17.578], [4.691, 5.38, 18.85], [9.6, 3.613, 11.426], [4.598, 6.79, 13.458], [6.392, 10.464, 15.478], [1.452, 6.075, 11.63], [1.752, 3.214, 14.124], [2.239, 6.303, 17.315], [7.731, 1.289, 16.331], [1.827, 7.642, 15.815], [2.232, 1.137, 16.502], [2.166, 9.188, 18.926], [0.408, 5.387, 16.969], [2.736, 2.991, 15.892], [6.13, 2.588, 16.87], [3.599, 2.601, 19.258], [0.306, 1.606, 17.439], [7.054, 8.385, 15.89], [7.909, 2.794, 14.918], [3.003, 5.371, 13.035], [0.693, 7.978, 19.628], [0.215, 10.381, 18.691], [4.235, 3.31, 14.402], [7.428, 6.189, 11.145], [3.887, 10.443, 14.763], [6.11, 3.774, 15.118]]}, "structure_after_r2SCAN": {"cell_angstrom": [10.5, 10.5, 30.0], "elements": "O O Si O O O O O O Si Si O Si Si Si O O O Si O O O Si O O O Si Si O O Si O O O Si O Si O O Si O O O O O Si O Si O Si Si O O Si Si Si O O O O O Si O O O O Si Si O O O O Hf O O Hf Hf O O Hf O O O Hf O O O O O O O O O Hf O O O Hf Hf O O Hf O Hf O O Hf O Hf O Hf O O O Hf O Hf Hf O O O O O Hf Hf O Hf Hf Hf Hf O O O O O O Hf O O O O Hf O O O Sc O O O O Sc Sc O Sc O O Sc Sc O Sc Sc Sc O O Sc Sc O O O O O O O Sc", "tags": "011110111000001011111011111000010110111000100010011000110110111011010101211221211111222112112222112221111222212121111222221121121111112211222222111111111111111111111111111111", "positions_angstrom": [[4.499, 5.243, 8.148], [2.185, 2.629, 9.586], [6.729, 4.973, 11.71], [9.733, 4.986, 13.682], [3.881, 8.143, 12.161], [5.368, 9.921, 7.978], [10.03, 5.601, 10.74], [8.044, 0.504, 11.46], [9.219, 8.007, 10.29], [0.792, 3.009, 8.799], [7.914, 2.068, 6.525], [8.447, 5.785, 8.658], [2.76, 0.124, 5.784], [0.438, 2.083, 6.014], [8.782, 6.434, 10.123], [2.792, 8.955, 5.371], [0.286, 8.284, 16.936], [10.448, 7.413, 12.712], [5.598, 10.221, 14.222], [8.825, 7.542, 14.8], [1.331, 7.832, 10.694], [0.823, 3.657, 5.63], [4.52, 8.535, 10.741], [6.0, 1.087, 10.01], [7.665, 5.017, 18.751], [5.524, 4.726, 10.622], [9.322, 0.431, 12.445], [3.788, 9.513, 8.172], [1.086, 4.467, 8.08], [6.609, 2.054, 5.52], [2.963, 7.455, 6.202], [4.77, 7.137, 9.947], [4.731, 3.863, 5.894], [5.803, 0.502, 12.805], [4.508, 5.582, 9.709], [4.02, 1.155, 5.366], [3.265, 3.868, 13.274], [3.012, 9.33, 16.936], [6.002, 9.196, 10.975], [8.201, 5.135, 7.201], [9.337, 1.757, 5.771], [6.716, 5.608, 6.632], [1.231, 4.027, 11.622], [8.079, 3.522, 7.229], [2.84, 0.066, 7.403], [6.01, 0.874, 8.394], [6.13, 5.364, 13.211], [5.057, 2.26, 6.052], [9.622, 5.495, 6.431], [2.546, 3.589, 10.793], [6.459, 0.218, 11.317], [3.342, 8.028, 7.679], [1.396, 0.926, 5.324], [5.08, 5.308, 6.619], [2.85, 10.439, 15.748], [9.91, 6.585, 14.06], [7.493, 1.018, 7.715], [10.419, 9.965, 11.698], [7.701, 3.725, 11.779], [1.676, 6.366, 6.218], [3.009, 5.111, 10.252], [7.934, 5.838, 17.264], [9.99, 2.886, 9.688], [4.261, 6.503, 5.821], [3.618, 9.5, 9.795], [0.759, 6.495, 15.007], [0.707, 5.04, 6.568], [10.462, 8.4, 11.285], [0.707, 1.94, 7.596], [4.279, 4.378, 16.791], [5.08, 1.998, 7.665], [9.21, 5.098, 16.673], [9.422, 4.993, 23.1], [5.934, 5.134, 21.056], [6.179, 7.652, 20.412], [4.17, 2.406, 24.206], [7.67, 2.407, 24.208], [2.432, 5.657, 20.912], [5.919, 6.355, 24.581], [5.514, 3.656, 18.438], [2.418, 0.331, 20.766], [6.592, 5.677, 16.323], [10.798, 5.325, 18.882], [10.166, 3.098, 14.506], [0.666, 9.129, 22.824], [9.423, 3.551, 24.63], [4.17, 9.128, 22.821], [5.675, 8.166, 17.303], [7.609, 9.965, 19.052], [4.174, 6.407, 22.622], [4.344, 10.573, 18.891], [9.924, 1.966, 12.787], [7.664, 9.127, 22.823], [9.414, 10.241, 23.107], [7.668, 6.409, 22.622], [9.415, 1.107, 24.58], [3.843, 8.097, 19.555], [9.514, 3.731, 19.24], [5.918, 10.245, 23.11], [7.674, 3.878, 22.814], [2.419, 3.548, 24.624], [0.555, 6.503, 20.448], [5.891, 10.464, 21.009], [4.449, 6.43, 16.99], [6.325, 2.258, 19.792], [0.67, 6.409, 22.621], [5.922, 4.995, 23.099], [5.918, 1.11, 24.586], [0.667, 7.652, 24.21], [9.15, 7.515, 20.035], [4.168, 7.653, 24.21], [1.624, 9.739, 14.913], [9.414, 8.797, 24.635], [9.372, 5.11, 20.989], [7.688, 0.916, 20.473], [3.87, 7.052, 15.181], [7.625, 6.292, 20.524], [0.668, 2.405, 24.204], [2.418, 6.353, 24.577], [4.172, 3.877, 22.812], [2.418, 1.106, 24.577], [0.666, 1.158, 22.621], [9.465, 10.35, 20.985], [9.591, 8.843, 18.437], [7.664, 7.652, 24.211], [10.138, 1.355, 15.626], [0.475, 1.123, 20.481], [2.418, 10.24, 23.105], [5.73, 9.095, 19.074], [4.301, 6.406, 20.511], [5.902, 8.605, 14.202], [0.798, 2.691, 19.26], [9.187, 2.351, 20.647], [0.964, 3.636, 16.408], [4.176, 1.158, 22.623], [2.418, 8.796, 24.633], [4.347, 1.329, 20.385], [8.938, 10.214, 13.822], [7.665, 1.158, 22.624], [0.67, 3.878, 22.81], [5.915, 8.8, 24.639], [2.422, 4.992, 23.099], [9.418, 6.355, 24.579], [5.921, 3.553, 24.625], [3.574, 3.034, 11.902], [10.087, 9.675, 15.286], [9.04, 2.338, 17.876], [8.701, 9.865, 16.728], [8.165, 7.404, 17.595], [4.95, 5.612, 18.815], [9.64, 3.677, 11.381], [4.736, 6.938, 13.417], [6.61, 10.632, 15.433], [1.499, 6.11, 11.575], [1.938, 3.322, 14.105], [2.469, 6.529, 17.295], [7.948, 1.483, 16.288], [2.049, 7.835, 15.779], [2.453, 1.335, 16.483], [2.46, 9.434, 18.919], [0.654, 5.574, 16.92], [2.97, 3.192, 15.879], [6.358, 2.788, 16.814], [3.902, 2.869, 19.266], [0.53, 1.801, 17.387], [7.264, 8.566, 15.848], [8.145, 2.98, 14.886], [3.15, 5.472, 12.976], [1.009, 8.2, 19.588], [0.484, 10.6, 18.661], [4.424, 3.46, 14.368], [7.504, 6.288, 11.12], [4.1, 10.618, 14.759], [6.354, 3.972, 15.043]]}, "run_times": ["melt and quench of 2 cells with the learned potential PET-MAD, 64 runs (174 atoms): 2,165 to 7,647 s each on 4 vCPUs (AMD EPYC, Intel Xeon).", "r²SCAN relaxation, 128 runs (174 atoms): 92 to 1,336 s each on 16 vCPUs (AMD EPYC, Intel Xeon).", "HSE06 single point, 4 runs (174 atoms): 486 to 856 s each on 16 vCPUs (AMD EPYC, Intel Xeon)."]}